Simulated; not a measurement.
{"series": "Core levels after adsorption of SiH2I2 on β-Si₃N₄(0001)", "what_changes": "how the surface is ended", "about": "These values are gathered from the members' own records, and the series may have further members that aren't given here. A pair of members is compared in the methods that have both. The methods disagree on it if two put it in opposite orders, each by more than any stated margin, and it's otherwise too close to tell if one is within that margin. Signs are counted likewise. A percentage is null where the mean size is within the margin. Agreement between methods doesn't show that they're right.", "quantities": [{"quantity": "Si 2p3/2 binding energy from the clean face's vacuum level, in eV", "methods_and_checks": ["Plane-wave PAW DFT in VASP 6.6.1, as the difference of total energies with and without a core hole, corrected on a surface for the hole's periodic images. Each functional takes the same structure, which r²SCAN+rVV10 in our DFT code relaxed, mostly from a learned potential's proposal. Each element's binding energies are tied to one measured line, so the functionals' agreement on their size shows little, and it's their changes between members that test them. The runs have a frozen core, and on our test molecules r²SCAN's 2p shifts of Al, Si, P and S were on average 6 to 7% larger than all-electron PySCF's, by up to 0.6 eV, and some metals' were off by as large a share or more. A small shift whose initial- and final-state parts nearly cancel can be off by a larger one. A member with unlike atoms of an element gives the sort that its note names. Unless the quantity names an element, that atom can be of another element from one member to the next, as the one that binds comes first. Outside metals each face has its own zero, its vacuum level, so a change of binding energy between faces includes that of their potentials, and spectra wouldn't show it as it stands. Members can differ in their site and coverage, and their own records have the known errors."], "members": [{"member": "bare β-Si₃N₄(0001)", "note": "2p3/2 of Si in SiH2I2, bonded to 2 H and 2 I; its sort is unchecked against measurements", "r²SCAN": 107.84, "HSE06": 108.0, "PBEsol": 107.71}, {"member": "β-Si₃N₄(0001) with 6.0 NH₂ and 6.0 NH per nm²", "note": "2p3/2 of Si in SiH2I2, bonded to 2 H and 2 I, and to N of the surface; its sort is unchecked against measurements", "r²SCAN": 105.23, "HSE06": 105.32, "PBEsol": 105.11}], "agreement": {"margin": 0.1, "all methods": {"on_each_member's_sign": {"agree": 2, "disagree": 0}, "on_each_pair's_order": {"agree": 1, "disagree": 0}}, "HSE06 against r²SCAN": {"on_each_member's_sign": {"agree": 2, "disagree": 0}, "on_each_pair's_order": {"agree": 1, "disagree": 0}, "mean_difference": 0.125, "mean_absolute_difference_as_percent_of_the_mean_size": 0.1, "mean_absolute_difference_in_changes_between_members_as_percent_of_their_mean_size": 2.7}, "PBEsol against r²SCAN": {"on_each_member's_sign": {"agree": 2, "disagree": 0}, "on_each_pair's_order": {"agree": 1, "disagree": 0}, "mean_difference": -0.125, "mean_absolute_difference_as_percent_of_the_mean_size": 0.1, "mean_absolute_difference_in_changes_between_members_as_percent_of_their_mean_size": 0.4}}}, {"quantity": "shift from free SiH2I2's Si bonded to 2 H and 2 I, in eV", "methods_and_checks": ["Plane-wave PAW DFT in VASP 6.6.1, as the difference of total energies with and without a core hole, corrected on a surface for the hole's periodic images. Each functional takes the same structure, which r²SCAN+rVV10 in our DFT code relaxed, mostly from a learned potential's proposal. Each element's binding energies are tied to one measured line, so the functionals' agreement on their size shows little, and it's their changes between members that test them. The runs have a frozen core, and on our test molecules r²SCAN's 2p shifts of Al, Si, P and S were on average 6 to 7% larger than all-electron PySCF's, by up to 0.6 eV, and some metals' were off by as large a share or more. A small shift whose initial- and final-state parts nearly cancel can be off by a larger one. A member with unlike atoms of an element gives the sort that its note names. Unless the quantity names an element, that atom can be of another element from one member to the next, as the one that binds comes first. Outside metals each face has its own zero, its vacuum level, so a change of binding energy between faces includes that of their potentials, and spectra wouldn't show it as it stands. Members can differ in their site and coverage, and their own records have the known errors."], "members": [{"member": "bare β-Si₃N₄(0001)", "note": "2p3/2 of Si in SiH2I2, bonded to 2 H and 2 I; counted from free SiH2I2's Si bonded to 2 H and 2 I; its sort is unchecked against measurements", "r²SCAN": -0.18, "HSE06": -0.07, "PBEsol": -0.26}, {"member": "β-Si₃N₄(0001) with 6.0 NH₂ and 6.0 NH per nm²", "note": "2p3/2 of Si in SiH2I2, bonded to 2 H and 2 I, and to N of the surface; counted from free SiH2I2's Si bonded to 2 H and 2 I; its sort is unchecked against measurements", "r²SCAN": -2.79, "HSE06": -2.75, "PBEsol": -2.85}], "agreement": {"margin": 0.1, "all methods": {"on_each_member's_sign": {"agree": 1, "disagree": 0, "too_close_to_tell": 1}, "on_each_pair's_order": {"agree": 1, "disagree": 0}}, "HSE06 against r²SCAN": {"on_each_member's_sign": {"agree": 1, "disagree": 0, "too_close_to_tell": 1}, "on_each_pair's_order": {"agree": 1, "disagree": 0}, "mean_difference": 0.075, "mean_absolute_difference_as_percent_of_the_mean_size": 5.1, "mean_absolute_difference_in_changes_between_members_as_percent_of_their_mean_size": 2.7}, "PBEsol against r²SCAN": {"on_each_member's_sign": {"agree": 2, "disagree": 0}, "on_each_pair's_order": {"agree": 1, "disagree": 0}, "mean_difference": -0.07, "mean_absolute_difference_as_percent_of_the_mean_size": 4.7, "mean_absolute_difference_in_changes_between_members_as_percent_of_their_mean_size": 0.8}}}, {"quantity": "I 3d5/2 binding energy from the clean face's vacuum level, in eV", "methods_and_checks": ["Plane-wave PAW DFT in VASP 6.6.1, as the difference of total energies with and without a core hole, corrected on a surface for the hole's periodic images. Each functional takes the same structure, which r²SCAN+rVV10 in our DFT code relaxed, mostly from a learned potential's proposal. Each element's binding energies are tied to one measured line, so the functionals' agreement on their size shows little, and it's their changes between members that test them. The runs have a frozen core, and on our test molecules r²SCAN's 2p shifts of Al, Si, P and S were on average 6 to 7% larger than all-electron PySCF's, by up to 0.6 eV, and some metals' were off by as large a share or more. A small shift whose initial- and final-state parts nearly cancel can be off by a larger one. A member with unlike atoms of an element gives the sort that its note names. Unless the quantity names an element, that atom can be of another element from one member to the next, as the one that binds comes first. Outside metals each face has its own zero, its vacuum level, so a change of binding energy between faces includes that of their potentials, and spectra wouldn't show it as it stands. Members can differ in their site and coverage, and their own records have the known errors."], "members": [{"member": "bare β-Si₃N₄(0001)", "note": "3d5/2 of I in SiH2I2, bonded to Si, and to Si of the surface; its sort is unchecked against measurements", "r²SCAN": 627.03, "HSE06": 627.05, "PBEsol": 626.95}, {"member": "β-Si₃N₄(0001) with 6.0 NH₂ and 6.0 NH per nm²", "note": "3d5/2 of I in SiH2I2, bonded to Si; the mean of 1 at 622.60 and 1 at 623.92 in r²SCAN; its sort is unchecked against measurements", "r²SCAN": 623.26, "HSE06": 623.24, "PBEsol": 623.27}], "agreement": {"margin": 0.1, "all methods": {"on_each_member's_sign": {"agree": 2, "disagree": 0}, "on_each_pair's_order": {"agree": 1, "disagree": 0}}, "HSE06 against r²SCAN": {"on_each_member's_sign": {"agree": 2, "disagree": 0}, "on_each_pair's_order": {"agree": 1, "disagree": 0}, "mean_difference": 0.0, "mean_absolute_difference_as_percent_of_the_mean_size": 0.0, "mean_absolute_difference_in_changes_between_members_as_percent_of_their_mean_size": 1.1}, "PBEsol against r²SCAN": {"on_each_member's_sign": {"agree": 2, "disagree": 0}, "on_each_pair's_order": {"agree": 1, "disagree": 0}, "mean_difference": -0.035, "mean_absolute_difference_as_percent_of_the_mean_size": 0.0, "mean_absolute_difference_in_changes_between_members_as_percent_of_their_mean_size": 2.4}}}, {"quantity": "shift from free SiH2I2's I bonded to Si, in eV", "methods_and_checks": ["Plane-wave PAW DFT in VASP 6.6.1, as the difference of total energies with and without a core hole, corrected on a surface for the hole's periodic images. Each functional takes the same structure, which r²SCAN+rVV10 in our DFT code relaxed, mostly from a learned potential's proposal. Each element's binding energies are tied to one measured line, so the functionals' agreement on their size shows little, and it's their changes between members that test them. The runs have a frozen core, and on our test molecules r²SCAN's 2p shifts of Al, Si, P and S were on average 6 to 7% larger than all-electron PySCF's, by up to 0.6 eV, and some metals' were off by as large a share or more. A small shift whose initial- and final-state parts nearly cancel can be off by a larger one. A member with unlike atoms of an element gives the sort that its note names. Unless the quantity names an element, that atom can be of another element from one member to the next, as the one that binds comes first. Outside metals each face has its own zero, its vacuum level, so a change of binding energy between faces includes that of their potentials, and spectra wouldn't show it as it stands. Members can differ in their site and coverage, and their own records have the known errors."], "members": [{"member": "bare β-Si₃N₄(0001)", "note": "3d5/2 of I in SiH2I2, bonded to Si, and to Si of the surface; counted from free SiH2I2's I bonded to Si; its sort is unchecked against measurements", "r²SCAN": 0.39, "HSE06": 0.41, "PBEsol": 0.3}, {"member": "β-Si₃N₄(0001) with 6.0 NH₂ and 6.0 NH per nm²", "note": "3d5/2 of I in SiH2I2, bonded to Si; the mean of 1 at -4.04 and 1 at -2.72 in r²SCAN; counted from free SiH2I2's I bonded to Si; its sort is unchecked against measurements", "r²SCAN": -3.38, "HSE06": -3.4, "PBEsol": -3.38}], "agreement": {"margin": 0.1, "all methods": {"on_each_member's_sign": {"agree": 2, "disagree": 0}, "on_each_pair's_order": {"agree": 1, "disagree": 0}}, "HSE06 against r²SCAN": {"on_each_member's_sign": {"agree": 2, "disagree": 0}, "on_each_pair's_order": {"agree": 1, "disagree": 0}, "mean_difference": 0.0, "mean_absolute_difference_as_percent_of_the_mean_size": 1.1, "mean_absolute_difference_in_changes_between_members_as_percent_of_their_mean_size": 1.1}, "PBEsol against r²SCAN": {"on_each_member's_sign": {"agree": 2, "disagree": 0}, "on_each_pair's_order": {"agree": 1, "disagree": 0}, "mean_difference": -0.045, "mean_absolute_difference_as_percent_of_the_mean_size": 2.4, "mean_absolute_difference_in_changes_between_members_as_percent_of_their_mean_size": 2.4}}}, {"quantity": "shift from the substrate's own line, of a surface atom that the species has changed, in eV", "methods_and_checks": ["Plane-wave PAW DFT in VASP 6.6.1, as the difference of total energies with and without a core hole, corrected on a surface for the hole's periodic images. Each functional takes the same structure, which r²SCAN+rVV10 in our DFT code relaxed, mostly from a learned potential's proposal. Each element's binding energies are tied to one measured line, so the functionals' agreement on their size shows little, and it's their changes between members that test them. The runs have a frozen core, and on our test molecules r²SCAN's 2p shifts of Al, Si, P and S were on average 6 to 7% larger than all-electron PySCF's, by up to 0.6 eV, and some metals' were off by as large a share or more. A small shift whose initial- and final-state parts nearly cancel can be off by a larger one. A member with unlike atoms of an element gives the sort that its note names. Unless the quantity names an element, that atom can be of another element from one member to the next, as the one that binds comes first. Outside metals each face has its own zero, its vacuum level, so a change of binding energy between faces includes that of their potentials, and spectra wouldn't show it as it stands. Members can differ in their site and coverage, and their own records have the known errors."], "members": [{"member": "bare β-Si₃N₄(0001)", "note": "2p3/2 of surface Si bonded to 3 N, and to I of the species; its sort is unchecked against measurements", "r²SCAN": 0.08, "HSE06": 0.19, "PBEsol": 0.09}, {"member": "β-Si₃N₄(0001) with 6.0 NH₂ and 6.0 NH per nm²", "note": "1s of surface N bonded to 2 H and Si, and to Si of the species; its sort is unchecked against measurements", "r²SCAN": 2.77, "HSE06": 2.78, "PBEsol": 2.56}], "agreement": {"margin": 0.1, "all methods": {"on_each_member's_sign": {"agree": 1, "disagree": 0, "too_close_to_tell": 1}, "on_each_pair's_order": {"agree": 1, "disagree": 0}}, "HSE06 against r²SCAN": {"on_each_member's_sign": {"agree": 1, "disagree": 0, "too_close_to_tell": 1}, "on_each_pair's_order": {"agree": 1, "disagree": 0}, "mean_difference": 0.06, "mean_absolute_difference_as_percent_of_the_mean_size": 4.2, "mean_absolute_difference_in_changes_between_members_as_percent_of_their_mean_size": 3.7}, "PBEsol against r²SCAN": {"on_each_member's_sign": {"agree": 1, "disagree": 0, "too_close_to_tell": 1}, "on_each_pair's_order": {"agree": 1, "disagree": 0}, "mean_difference": -0.1, "mean_absolute_difference_as_percent_of_the_mean_size": 7.7, "mean_absolute_difference_in_changes_between_members_as_percent_of_their_mean_size": 8.2}}}]}